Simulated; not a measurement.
{"formula": "AgBr2Cl", "space_group": "Cm", "property": "relaxed structure and formation energy", "method": {"name": "r²SCAN+rVV10", "program": "dft"}, "notes": ["The hull is built from a list of measured and predicted phases of these elements, in the same method. Most of those were relaxed by a learned potential and then loosely by DFT, which in a few left the potential's cell as it was.", "In our tests the cohesive energies of 22 transition metals missed by 0.4 eV per atom on average, and a compound carries its elements' errors in proportion.", "A label such as Br1 counts that element's sites, in the structure's order.", "The formation energy is relative to fcc Ag, solid Br₂ and Cl₂ molecules.", "Our list of phases has no other structure of this formula, so none was compared."], "caution": "Some of these results are doubtful; see the notes after them.", "structure": {"cell": {"a": 7.114, "b": 3.987, "c": 7.461, "beta": 91.89}, "sites": [["Ag", "2a", 0, 0, 0], ["Br", "2a", 0.334, 0, 0.2246], ["Br", "2a", 0.4964, 0, 0.5201], ["Cl", "2a", 0.6651, 0, 0.8336]], "relaxed_in": "r²SCAN+rVV10", "before_relaxation": {"source": "a calculated one from the Alexandria database", "space_group": "Cm", "cell": {"a": 7.509, "b": 4.147, "c": 7.733, "beta": 97.6}, "sites": [["Ag", "2a", 0, 0, 0], ["Br", "2a", 0.3658, 0, 0.2113], ["Br", "2a", 0.5082, 0, 0.5205], ["Cl", "2a", 0.6467, 0, 0.8418]]}}, "values": {"formation_energy_eV_per_atom": -0.309, "energy_above_hull_meV_per_atom": 39, "cohesive_energy_eV_per_atom": 2.17, "band_gap_eV": 0.84, "gap_is_direct": false, "least_direct_gap_eV": 1.04, "density_g_per_cm3": 4.76, "volume_Å3_per_atom": 26.43, "magnetic_order": "none", "dimensions_of_bonding": 3, "is_polar": true, "nearest_neighbours_Å": {"Br–Br": 2.46, "Br–Cl": 2.59, "Ag–Cl": 2.64}, "neighbours": {"Ag": "3 Cl (2 at 2.64 and 1 at 2.65 Å) and 3 Br (1 at 2.86 and 2 at 2.88 Å) [AgCl₃Br₃ octahedron, angles 84 to 101°]", "Br1": "1 Br at 2.46 Å and 3 Ag (1 at 2.86 and 2 at 2.88 Å)", "Br2": "1 Br at 2.46 Å and 1 Cl at 2.59 Å (Br–Br–Cl 179°)", "Cl": "1 Br at 2.59 Å and 3 Ag (2 at 2.64 and 1 at 2.65 Å)"}, "shortest_distances_of_other_pairs_Å": {"Ag–Ag": 3.99}, "lowest_mixture_of_other_formulas": [{"formula": "Br2", "share_of_atoms": 0.417}, {"formula": "Ag3Cl4", "space_group": "P-1", "share_of_atoms": 0.292, "formation_energy_eV_per_atom": -0.66, "structure_is_by_analogy": true}, {"formula": "Ag3Br2Cl2", "space_group": "P-1", "share_of_atoms": 0.292, "formation_energy_eV_per_atom": -0.531, "structure_is_from": "OQMD"}], "energy_above_that_mixture_meV_per_atom": 39}, "notes_on_the_results": {"notes": ["DFT reaches this structure both by itself and after a learned potential has taken the relaxation's first steps. No distortion of lower symmetry was looked for, except any that an order of spins or orbitals brings, so the crystal may be unstable against one.", "Through its 3 Cl, Ag shares corners with 6 Ag (Ag–Cl–Ag 98 to 101°). That count leaves out Br.", "No lower state came from starting with parallel or opposed spins.", "The band gap is indirect, from the zone-boundary point k = (1, 0, −0.5) to the zone-boundary point k = (1, 0, 0). The least direct gap lies at a point near k = (0.12, 0, 0.46). Here k is in the reciprocal axes of the conventional cell.", "At its size, the gap in r²SCAN+rVV10 is typically 20 to 40% too narrow, by our tests, and can be under half the real one."], "on_the_method": {"known_error": "On compounds with a large volume per atom in our tests, it missed measured formation enthalpies by 0.06 eV per atom and volumes by 1.7% on average. Its competing phases and elements may have used any of our builds. Put on one zero, their energies agreed within 0.13 meV per atom in nine of ten, but about one magnetic run in fifty ended in another state."}}, "run_times": {"relaxation_and_ground_state": ["The learned potential PET-MAD, first guess at the structure, which DFT may not use (4 atoms): 13 s on 4 vCPUs (AMD EPYC).", "r²SCAN+rVV10 single point, 7 runs (4 atoms): from 8 s (120 k-points, light settings) to 25 s (384 k-points) on 4 vCPUs (Intel Xeon), summing to 97 s.", "r²SCAN+rVV10 single point (8 atoms, 64 k-points, spin-polarised, light settings): 10 s on 16 vCPUs (Intel Xeon).", "r²SCAN+rVV10 relaxation, 4 runs (4 atoms): from 7 s (96 k-points, 2 steps) to 38 s (160 k-points, 11 steps) on 4 vCPUs (Intel Xeon), summing to 70 s.", "r²SCAN+rVV10 single point with band energies (4 atoms, 243 k-points, bands at 325 k-points): 7 s on 16 vCPUs (Intel Xeon).", "r²SCAN+rVV10 single point with band energies, 2 runs (4 atoms, 243 k-points): 13 s (bands at 58 k-points) and 19 s (bands at 22 k-points) on 4 vCPUs (Intel Xeon).", "Together these used 19 vCPU-minutes."]}}